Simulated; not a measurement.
{"formula": "CaLaSb", "space_group": "I4/mmm", "property": "plasma frequency and Fermi velocity", "method": {"name": "r²SCAN+rVV10", "program": "The DFT code and BoltzTraP2 26.3.1", "known_error": "In our tests on 28 metals, its plasma frequencies missed the measured ones by 13% in the median and were mostly too high, most of all in the magnets Fe and FeSn, at 1.7 and 2.6 times the measured."}, "notes": ["BoltzTraP2 interpolated the bands from 264 irreducible k-points. The sums over the Fermi surface are at 300 K, without spin–orbit coupling. The plasma frequency is Drude's, unscreened. All electrons are taken to have one mean free path λ, which isn't calculated. Correlations that make electrons heavier are left out.", "These are the figures of the magnetic order that is given, and can change much with that order."], "caution": "The crystal's structure or ground state is in some doubt; see the notes after the results.", "values": {"plasma_frequency_eV": 2.27, "rms_fermi_velocity_1e5_m_per_s": 3.74, "resistivity_times_mean_free_path_1e-16_ohm_m2": 36.2, "lowest_plasma_frequency_eV": 0.98, "highest_plasma_frequency_eV": 2.7, "resistivity_times_mean_free_path_along_best_axis_1e-16_ohm_m2": 25.6, "resistivity_times_mean_free_path_along_worst_axis_1e-16_ohm_m2": 217}, "structure": {"cell": {"a": 4.684, "c": 17.377}, "sites": [["Ca", "4c", 0, 0.5, 0], ["La", "4e", 0, 0, 0.1785], ["Sb", "4e", 0, 0, 0.3678]], "relaxed_in": "r²SCAN+rVV10", "starting_structure": "a calculated one, made by putting other elements into a structure from the Materials Project or the Crystallography Open Database and relaxing it with the learned potential PET-OMat"}, "ground_state": {"method": "r²SCAN+rVV10", "program": "dft", "energy_above_hull_meV_per_atom": 0, "magnetic_order": "antiferromagnetic"}, "notes_on_the_results": {"notes": ["The plasma frequency is 2.70 eV in the ab plane and 0.98 along c, with a root mean square of 2.27. On their own k-mesh, these sums have 0.45 states per eV and atom at the Fermi level.", "The resistivity times λ is 25.6 × 10⁻¹⁶ Ω m² in the ab plane and 217 along c, with a harmonic mean of 36.2.", "The remaining notes are on the crystal's structure and ground state.", "Only some starts reach its moments, and DFT often gives such a metal moments that the real one lacks, so this one's may not be real."]}, "run_times": {"this_property": ["r²SCAN+rVV10 single point with band energies, 5 runs (6 atoms, 512 k-points, spin-polarised): from 28 s (bands at 48 k-points) to 77 s (bands at 264 k-points) on 16 vCPUs (AMD EPYC), summing to 4.4 min.", "BoltzTraP2, band interpolation and Boltzmann transport, 3 runs (6 atoms, 4 bands): from 3 s (108 irreducible k-points) to 4 s (264 irreducible k-points) on 4 vCPUs (AMD EPYC), summing to 11 s.", "Together these used 72 vCPU-minutes."]}}